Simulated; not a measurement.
{"formula": "KCuS", "space_group": "Pnma", "property": "band gap", "method": {"name": "HSE06, without phonons or spin–orbit coupling, but for the values that name the coupling", "program": "dft", "known_error": "In our tests on 80 compounds of Cu or Ag, HSE06 missed the measured gap by 0.35 eV on average, and was usually too narrow."}, "notes": ["Coordinates of k are in the reciprocal axes of the conventional cell.", "The remaining notes are on the crystal's structure and ground state.", "A real form can lie above another if it is made at high pressure or temperature. DFT can also misrank two forms, as r²SCAN puts rutile above anatase, and hcp Co above bcc."], "structure": {"cell": {"a": 10.629, "b": 5.224, "c": 6.179}, "sites": [["K", "4c", 0.1556, 0.25, 0.4791], ["Cu", "4a", 0, 0, 0], ["S", "4c", 0.4114, 0.25, 0.7278]], "relaxed_in": "r²SCAN+rVV10", "starting_structure": "a calculated one from the Materials Project"}, "values": {"band_gap_eV": 2.94, "gap_type": "indirect", "valence_top_at": "zone-boundary point k = (0.5, 0, 0.5)", "conduction_bottom_at": "Γ", "least_direct_gap_eV": 2.98, "least_direct_gap_at": "Γ", "band_gap_with_spin_orbit_eV": 2.93}, "ground_state": {"method": "r²SCAN+rVV10", "program": "dft", "energy_above_hull_meV_per_atom": 24, "band_gap_eV": 1.87, "magnetic_order": "none"}, "notes_on_the_results": {"notes": ["The gap with spin–orbit coupling is HSE06's, less the 0.01 eV that the coupling takes from the gap in r²SCAN on this structure.", "The remaining notes are on the crystal's structure and ground state.", "Another structure of this formula, one from Alexandria in space group Cmcm, lies 12 meV per atom below the crystal."]}, "run_times": {"this_property": ["HSE06 single point with band energies (12 atoms, 32 k-points, bands at 1 k-point): 24 s on 16 vCPUs (AMD EPYC).", "r²SCAN single point, 2 runs (12 atoms): 11 s (36 k-points) and 14 s (108 k-points) on 4 vCPUs (AMD EPYC).", "r²SCAN single point with band energies (12 atoms, 36 k-points, bands at 67 k-points): 7 s on 16 vCPUs (AMD EPYC).", "r²SCAN single point with band energies (12 atoms, 36 k-points, bands at 15 k-points): 12 s on 4 vCPUs (AMD EPYC).", "r²SCAN+SOC single point with band energies (12 atoms, 36 k-points, with a search for the band edges over many further k-points): 13 s on 16 vCPUs (AMD EPYC).", "Together these used 14 vCPU-minutes.", "Of these, the runs added for a study of the band edges with spin–orbit coupling (methods run: r²SCAN, r²SCAN+SOC) used 7.8 vCPU-minutes.", "A calculation may also rest on runs that weren't added for it."]}}